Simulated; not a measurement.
{"formula": "GaCl3", "space_group": "C2/m", "property": "relaxed structure and ground state", "method": {"name": "AM05", "program": "VASP 6.6.1", "in_general": "The crystal is relaxed with density functional theory in VASP, a plane-wave PAW code, using AM05, a GGA functional, with spin. DFT starts from a learned potential's guess (PET-MAD or PET-OMat) where that lies near the starting structure, and from the starting structure too where the guess goes far. A few collinear magnetic orders are tried wherever a moment survives, and the relaxation keeps the starting symmetry unless such an order lowers it. All this is at 0 K, for perfectly ordered crystals, without zero-point energy, spin–orbit coupling, a Hubbard U or long-range dispersion forces. VASP gives the energies, forces and stresses, and our own optimiser moves the atoms and the cell, with the stress corrected for the finite cutoff."}, "caution": "Some of these results are doubtful; see the notes after them.", "structure": {"cell": {"a": 15.958, "b": 10.029, "c": 9.418, "beta": 133.01}, "sites": [["Ga", "4i", 0.1347, 0, 0.2004], ["Cl", "4g", 0, 0.1647, 0], ["Cl", "4i", 0.1769, 0, 0.4675], ["Cl", "4i", 0.2603, 0, 0.1842]], "relaxed_in": "AM05", "starting_structure": "a measured one from the Crystallography Open Database", "before_relaxation": {"space_group": "C2/m", "cell": {"a": 11.948, "b": 6.855, "c": 7.05, "beta": 125.69}, "sites": [["Ga", "4i", 0.1587, 0, 0.23], ["Cl", "4g", 0, 0.2369, 0], ["Cl", "4i", 0.1924, 0, 0.5591], ["Cl", "4i", 0.3213, 0, 0.1953]]}}, "values": {"volume_Å3_per_atom": 68.88, "density_g_per_cm3": 1.06, "band_gap_eV": 4.8, "least_direct_gap_eV": 4.8, "magnetic_order": "none"}, "measured": ["Measured at an unlisted temperature: a = 11.948 Å, b = 6.855 Å, c = 7.050 Å and β = 125.69° (Zeitschrift für Kristallographie 219, 88, 2004; COD 8103997). The relaxed volume is 135.0% larger. In the measured cell, the relaxed fractional coordinates put every atom within 0.69 Å of its measured place."], "notes_on_the_results": {"notes": ["Relaxed GaCl₃: space group C2/m, 8 atoms in the primitive cell, 68.88 Å³ per atom, 1.06 g/cm³", "Neighbours: Ga has 4 Cl (2 at 2.11 and 2 at 2.32 Å) [GaCl₄ tetrahedron, angles 91 to 123°]. Cl1 has 2 Ga at 2.32 Å (89° apart). Cl2 has 1 Ga at 2.11 Å. Cl3 has 1 Ga at 2.11 Å. The shortest Ga–Ga distance is 3.25 Å.", "The strongest bonds, judged by their lengths, form separate Ga₂Cl₆ groups, and the shortest contact between those is Cl–Cl at 5.27 Å.", "DFT ends in this structure from a learned potential's guess, which lay near the starting structure.", "Elemental Cl couldn't be calculated in AM05, so there is no formation energy.", "Magnetism: no moments survive from a start with parallel spins.", "Band gap (AM05): 4.80 eV, direct, at Γ."], "on_the_method": {"caveats": ["Its layers, chains or molecules are all but unbound in this functional, so its volume probably depends on where the relaxation stopped."]}}, "run_times": {"this_calculation": ["VASP, AM05 single point (8 atoms, 3×3×3 k-mesh, spin-polarised, light settings): 29 s on 16 vCPUs (AMD EPYC).", "The learned potential PET-OMat, finite-difference Hessian to precondition DFT's relaxation, 4 runs (8 atoms): 6 to 12 s each on 4 vCPUs (AMD EPYC), summing to 41 s.", "VASP, AM05 relaxation, 4 runs (8 atoms): from 11 min (3×3×3 k-mesh, 15 steps) to 38 min (12 k-points, 10 steps) on 16 vCPUs (AMD EPYC), summing to 81 min.", "VASP, AM05 single point with band energies (8 atoms, 24 k-points, bands at 73 k-points): 6.8 min on 16 vCPUs (AMD EPYC).", "Together these used 24 vCPU-hours."]}}